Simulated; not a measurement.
{"material": "amorphous Si₀.₆Al₀.₄O₀.₇₂N₀.₇₂ on GaN", "family": "amorphous insulators on GaN and silicon carbide", "design": {"channel": "GaN", "host": "Si", "guest": "Al", "share": 0.4, "nitrogen": 0.5}, "what": "one cell of amorphous Si₀.₆Al₀.₄O₀.₇₂N₀.₇₂", "formula": "Al20N36O36Si30", "method": "Quenched from the melt with the learned potential PET-MAD, which also gave the vibrations, and relaxed with its cell in r²SCAN (our DFT code). The gap with vibrations is from one snapshot, so its difference from the gap at rest is noisy. A gap is at Γ. It passes over one filled level for every 20 anions, and up to as many empty ones that are spread over fewer than ten atoms. The optical permittivity is from r²SCAN in VASP.", "check_against_measurements": {"summary": "Barriers for holes were compared with 18 photoemission values from three groups, mostly of simple oxides on GaN. A change of insulator within one group's values was 0.63 eV off, against 1.03 eV for predicting no change, but among the metal oxides alone it was hardly better than predicting no change. Barriers for electrons failed the same check (1.6 eV off, no better than no change), and oxynitrides, the interface's own dipole and the other properties are unchecked.", "properties": {"barrier for holes": {"bar": "missed, with an error in a change of 0.63 eV, where 0.5 was allowed and predicting no change gives 1.03", "least_change_taken_as_resolved": "0.65 eV"}}, "failed": {"barrier for electrons": "an error in a change of 1.63 eV, against a bar of 0.50 and 1.60 for predicting no change"}}, "known_limit": "Against 12 measured cases on GaN and SiC, ten of this method's conduction edges were within about 0.8 eV, as often high as low. MgO's was about 3 eV too low, and that of an oxide of Al and Ti 1.5 eV too high. So a change in the barrier for electrons between insulators was no better than predicting none.", "caveats": ["By our own rule, a cell is partly crystallised if its cations' strongest Bragg peak is over half a perfect crystal's. Glassy ones have 0.15 to 0.4 of it, and some lie between.", "The hybrid's gaps of these glasses can miss those of real films by about 2 eV either way. Silica's is 9.9 eV against a measured 8.9 (Afanas'ev and Stesmans, 2000), and MgO's barriers on GaN are 2.3 eV for holes and 0.1 for electrons, against a measured 1.2 and 2.8 (Supardan and colleagues, 2019)."], "quench_ps": 13.8, "partly_crystallised": false, "density_g_cm3": 2.641, "optical_permittivity_zz": 3.04, "gap_ev": {"r2scan": 3.981, "hse06": 4.89, "dielectric_dependent_pbe0": 6.347, "dielectric_dependent_pbe0_with_vibrations": 6.223}, "cations": {"Al": {"anions_around": 4.15, "median_bond_angstrom": 1.848}, "Si": {"anions_around": 3.967, "median_bond_angstrom": 1.693}}, "largest_force_left_ev_angstrom": 0.055, "structure_from_learned_potential": {"lattice_angstrom": [[11.574, 0.0, 0.0], [0.0, 11.574, 0.0], [0.0, 0.0, 11.574]], "sites_fractional": [["O", 0.4064, 0.2112, 0.3296], ["O", 0.2728, 0.5481, 0.2859], ["O", 0.4221, 0.3297, 0.521], ["N", 0.6859, 0.0513, 0.1676], ["Al", 0.5502, 0.4291, 0.797], ["O", 0.1661, 0.3676, 0.3552], ["Al", 0.5606, 0.4196, 0.2149], ["O", 0.9362, 0.3619, 0.5101], ["Al", 0.5847, 0.713, 0.1883], ["N", 0.0886, 0.5769, 0.5141], ["O", 0.3145, 0.5487, 0.5201], ["O", 0.9996, 0.7918, 0.0747], ["Si", 0.7828, 0.7303, 0.3507], ["N", 0.1119, 0.8301, 0.8551], ["Al", 0.7867, 0.0673, 0.2855], ["O", 0.6223, 0.1865, 0.9889], ["Al", 0.3274, 0.1939, 0.2022], ["Al", 0.0294, 0.446, 0.5997], ["Al", 0.074, 0.0689, 0.1981], ["Al", 0.9529, 0.9022, 0.1752], ["Si", 0.8329, 0.7584, 0.6194], ["Si", 0.9282, 0.2309, 0.4747], ["Si", 0.8116, 0.5113, 0.7617], ["Si", 0.2892, 0.319, 0.9698], ["O", 0.0448, 0.1836, 0.4179], ["Al", 0.4571, 0.8955, 0.7483], ["Si", 0.9762, 0.6934, 0.1767], ["O", 0.928, 0.0311, 0.2553], ["Al", 0.1162, 0.8849, 0.9983], ["N", 0.0269, 0.0094, 0.0504], ["O", 0.4405, 0.107, 0.1217], ["Si", 0.7131, 0.0823, 0.0259], ["N", 0.6644, 0.7385, 0.9079], ["N", 0.319, 0.7763, 0.2375], ["Si", 0.118, 0.2474, 0.3176], ["N", 0.401, 0.2281, 0.9251], ["Si", 0.2675, 0.0415, 0.6366], ["Al", 0.3448, 0.4213, 0.6002], ["N", 0.5875, 0.3433, 0.3583], ["N", 0.1179, 0.0151, 0.6449], ["O", 0.137, 0.7946, 0.4145], ["O", 0.9022, 0.1278, 0.5734], ["Si", 0.7846, 0.5412, 0.1987], ["Si", 0.4405, 0.5496, 0.023], ["N", 0.3531, 0.6693, 0.0517], ["O", 0.7313, 0.9868, 0.4115], ["O", 0.0541, 0.2272, 0.7169], ["N", 0.7349, 0.4024, 0.2086], ["O", 0.1996, 0.1352, 0.2742], ["N", 0.6972, 0.6269, 0.1155], ["N", 0.7667, 0.8589, 0.7033], ["Al", 0.0192, 0.3459, 0.8467], ["Si", 0.7235, 0.3216, 0.3274], ["N", 0.922, 0.0511, 0.805], ["O", 0.7821, 0.5896, 0.3315], ["O", 0.6944, 0.4357, 0.7523], ["N", 0.4834, 0.5639, 0.1826], ["O", 0.8399, 0.1369, 0.0061], ["N", 0.2165, 0.5908, 0.7826], ["Si", 0.5774, 0.1448, 0.6677], ["Si", 0.6796, 0.6062, 0.9717], ["Si", 0.4959, 0.2118, 0.0368], ["Si", 0.4899, 0.2603, 0.4283], ["N", 0.9184, 0.5641, 0.1406], ["Si", 0.2921, 0.4791, 0.8304], ["O", 0.1056, 0.6839, 0.2293], ["Al", 0.1205, 0.6795, 0.8613], ["N", 0.4048, 0.4514, 0.7413], ["O", 0.9685, 0.7761, 0.5891], ["N", 0.199, 0.3494, 0.8472], ["N", 0.7987, 0.2089, 0.3906], ["N", 0.561, 0.1465, 0.5128], ["N", 0.6457, 0.7808, 0.319], ["N", 0.8888, 0.7801, 0.2612], ["Si", 0.1913, 0.279, 0.7137], ["N", 0.4962, 0.0566, 0.7463], ["Al", 0.1682, 0.8738, 0.72], ["Si", 0.6761, 0.7502, 0.7579], ["Si", 0.4179, 0.1743, 0.7902], ["Si", 0.59, 0.8604, 0.9596], ["O", 0.5473, 0.9164, 0.5263], ["N", 0.2941, 0.1745, 0.708], ["O", 0.0456, 0.2016, 0.9346], ["Al", 0.7361, 0.1006, 0.5172], ["Si", 0.938, 0.5239, 0.9997], ["N", 0.3138, 0.9214, 0.7], ["Al", 0.0742, 0.2883, 0.0662], ["N", 0.5615, 0.5194, 0.9406], ["N", 0.2329, 0.2695, 0.0927], ["Al", 0.5358, 0.9967, 0.1845], ["O", 0.4892, 0.3215, 0.1231], ["N", 0.6921, 0.97, 0.9319], ["O", 0.2629, 0.8968, 0.0447], ["Al", 0.2205, 0.6058, 0.6286], ["Si", 0.0791, 0.7252, 0.5203], ["O", 0.8059, 0.5416, 0.9206], ["Al", 0.7745, 0.9887, 0.7881], ["O", 0.0188, 0.6158, 0.9412], ["N", 0.5039, 0.9814, 0.3344], ["Si", 0.9595, 0.0911, 0.9454], ["O", 0.7835, 0.7539, 0.488], ["O", 0.1762, 0.7518, 0.6211], ["Si", 0.4677, 0.0245, 0.4694], ["O", 0.0292, 0.2336, 0.2037], ["Si", 0.1763, 0.7976, 0.2797], ["O", 0.1123, 0.9159, 0.2333], ["O", 0.3376, 0.0509, 0.5095], ["O", 0.5336, 0.2629, 0.7372], ["Si", 0.0034, 0.0929, 0.6884], ["N", 0.7776, 0.6445, 0.7023], ["N", 0.1837, 0.3849, 0.6153], ["Si", 0.6093, 0.8971, 0.3969], ["Al", 0.2046, 0.5047, 0.412], ["N", 0.5211, 0.8481, 0.1044], ["N", 0.9438, 0.4497, 0.7398], ["O", 0.5479, 0.7749, 0.7104], ["Si", 0.3631, 0.8132, 0.0897], ["O", 0.7116, 0.1001, 0.6716], ["N", 0.9845, 0.3918, 0.9929], ["N", 0.3353, 0.4596, 0.9727], ["O", 0.4666, 0.8761, 0.8987], ["Si", 0.3443, 0.63, 0.2042]]}, "structure_after_r2scan": {"lattice_angstrom": [[11.358, 0.071, -0.162], [0.071, 11.865, -0.099], [-0.162, -0.099, 11.492]], "sites_fractional": [["O", 0.4094, 0.2109, 0.3291], ["O", 0.2681, 0.5514, 0.2856], ["O", 0.4249, 0.3251, 0.5244], ["N", 0.6834, 0.0482, 0.167], ["Al", 0.5494, 0.4286, 0.799], ["O", 0.1671, 0.3666, 0.352], ["Al", 0.5605, 0.4206, 0.2199], ["O", 0.9298, 0.362, 0.5071], ["Al", 0.5831, 0.7153, 0.1902], ["N", 0.0892, 0.574, 0.5124], ["O", 0.3161, 0.5374, 0.5215], ["O", 0.9892, 0.7993, 0.068], ["Si", 0.7874, 0.7368, 0.351], ["N", 0.1087, 0.8254, 0.8474], ["Al", 0.7866, 0.0682, 0.2859], ["O", 0.6212, 0.179, 0.9868], ["Al", 0.3267, 0.1939, 0.201], ["Al", 0.0282, 0.4465, 0.5979], ["Al", 0.0763, 0.0667, 0.1978], ["Al", 0.9529, 0.9039, 0.177], ["Si", 0.8385, 0.7562, 0.6242], ["Si", 0.9282, 0.232, 0.4746], ["Si", 0.8105, 0.5141, 0.759], ["Si", 0.2874, 0.3211, 0.9725], ["O", 0.0504, 0.1883, 0.4235], ["Al", 0.4591, 0.9001, 0.7432], ["Si", 0.973, 0.7001, 0.1682], ["O", 0.9297, 0.0325, 0.2542], ["Al", 0.1115, 0.8832, 0.9919], ["N", 0.0332, 0.011, 0.0484], ["O", 0.4384, 0.1095, 0.1195], ["Si", 0.7124, 0.0766, 0.0264], ["N", 0.6622, 0.7368, 0.907], ["N", 0.3221, 0.7727, 0.2414], ["Si", 0.118, 0.2472, 0.3188], ["N", 0.3994, 0.2306, 0.9257], ["Si", 0.264, 0.0417, 0.6344], ["Al", 0.3398, 0.4115, 0.6003], ["N", 0.5908, 0.3439, 0.363], ["N", 0.1126, 0.0144, 0.6426], ["O", 0.1293, 0.7873, 0.412], ["O", 0.8996, 0.132, 0.5719], ["Si", 0.7862, 0.5464, 0.2018], ["Si", 0.4401, 0.5476, 0.0257], ["N", 0.353, 0.6672, 0.0528], ["O", 0.7339, 0.9891, 0.411], ["O", 0.048, 0.2261, 0.7179], ["N", 0.7369, 0.4114, 0.2164], ["O", 0.201, 0.1363, 0.2739], ["N", 0.6954, 0.6299, 0.1168], ["N", 0.7732, 0.8532, 0.7105], ["Al", 0.0153, 0.3456, 0.8476], ["Si", 0.7288, 0.3254, 0.3295], ["N", 0.9219, 0.0523, 0.8056], ["O", 0.789, 0.5993, 0.3341], ["O", 0.6914, 0.4405, 0.7488], ["N", 0.4822, 0.5595, 0.1856], ["O", 0.8392, 0.1329, 0.009], ["N", 0.2131, 0.5867, 0.781], ["Si", 0.579, 0.1424, 0.6696], ["Si", 0.6785, 0.6087, 0.9714], ["Si", 0.4971, 0.2114, 0.0385], ["Si", 0.4946, 0.2606, 0.4296], ["N", 0.9191, 0.5696, 0.1407], ["Si", 0.2865, 0.4751, 0.8313], ["O", 0.1084, 0.692, 0.2151], ["Al", 0.1183, 0.6784, 0.8585], ["N", 0.3999, 0.4446, 0.7437], ["O", 0.979, 0.7656, 0.6039], ["N", 0.1942, 0.3494, 0.8471], ["N", 0.7998, 0.2074, 0.3864], ["N", 0.5647, 0.1475, 0.5125], ["N", 0.6455, 0.7843, 0.3219], ["N", 0.8895, 0.7851, 0.2587], ["Si", 0.1865, 0.2765, 0.7128], ["N", 0.4964, 0.0586, 0.746], ["Al", 0.1678, 0.8725, 0.7143], ["Si", 0.6774, 0.75, 0.7569], ["Si", 0.4184, 0.1752, 0.7907], ["Si", 0.5892, 0.8585, 0.9588], ["O", 0.5491, 0.9248, 0.5259], ["N", 0.2895, 0.1723, 0.709], ["O", 0.0405, 0.2049, 0.9374], ["Al", 0.7384, 0.1015, 0.518], ["Si", 0.9418, 0.526, 0.0009], ["N", 0.3127, 0.9239, 0.6943], ["Al", 0.069, 0.2901, 0.0696], ["N", 0.5609, 0.5207, 0.9408], ["N", 0.2317, 0.273, 0.0947], ["Al", 0.532, 0.9961, 0.1811], ["O", 0.4963, 0.3198, 0.1249], ["N", 0.6933, 0.9643, 0.9336], ["O", 0.26, 0.8898, 0.0461], ["Al", 0.2298, 0.6051, 0.6287], ["Si", 0.0828, 0.7186, 0.5207], ["O", 0.807, 0.5467, 0.9184], ["Al", 0.7754, 0.9837, 0.7906], ["O", 0.0295, 0.6136, 0.9499], ["N", 0.5003, 0.9824, 0.3315], ["Si", 0.9609, 0.0929, 0.9469], ["O", 0.7952, 0.7635, 0.4889], ["O", 0.191, 0.7478, 0.6157], ["Si", 0.4662, 0.0295, 0.4663], ["O", 0.0251, 0.2326, 0.2046], ["Si", 0.1766, 0.798, 0.2801], ["O", 0.1144, 0.9166, 0.2369], ["O", 0.3348, 0.055, 0.508], ["O", 0.5373, 0.2593, 0.7405], ["Si", 0.0005, 0.0938, 0.6898], ["N", 0.7774, 0.6443, 0.6992], ["N", 0.1792, 0.3762, 0.6123], ["Si", 0.6095, 0.9013, 0.3966], ["Al", 0.2031, 0.5024, 0.4088], ["N", 0.5188, 0.8459, 0.1033], ["N", 0.9437, 0.4509, 0.7391], ["O", 0.5487, 0.78, 0.7043], ["Si", 0.3611, 0.8072, 0.0931], ["O", 0.7137, 0.0921, 0.6731], ["N", 0.9811, 0.3942, 0.9941], ["N", 0.3327, 0.4587, 0.9757], ["O", 0.4661, 0.8807, 0.8934], ["Si", 0.3427, 0.6285, 0.2058]]}, "run_times": ["r²SCAN and HSE06 on the channel's crystal in our DFT code (4 atoms): 11 s on 16 vCPUs (Intel Xeon).", "melt, quench and vibrations of the glass with PET-MAD, 6 runs (122 atoms): 2,355 to 3,455 s each on 4 vCPUs (AMD EPYC).", "r²SCAN relaxation of the glass in our DFT code, 6 runs (122 atoms): 114 to 512 s each on 16 vCPUs (AMD EPYC, Intel Xeon).", "levels of the glass in our DFT code, once with HSE06 and twice with dielectric-dependent PBE0, 6 runs (122 atoms): 150 to 488 s each on 16 vCPUs (AMD EPYC, Intel Xeon).", "melt and quench of the insulator on the channel with PET-MAD, 10 runs (312 atoms): 882 to 1,394 s each on 16 vCPUs (AMD EPYC, Intel Xeon).", "r²SCAN relaxation of the stack in our DFT code, 10 runs (402 atoms): 335 to 996 s each on 16 vCPUs (AMD EPYC, Intel Xeon)."]}